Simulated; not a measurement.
{"formula": "EuMgSi", "space_group": "Pnma", "property": "phonon-limited electrical resistivity", "method": {"name": "An attempt at harmonic phonons and their coupling to each spin's electrons by linear response in PBEsol, without spin–orbit coupling, and then at the Boltzmann equation with the spins held as they came out, whose result our own script scales to the converged plasma energies", "program": "dft"}, "notes": ["Magnons and disorder of the spins are left out. They add to the resistivity and mix the two spins' currents, the more so the nearer the ordering temperature is, which isn't calculated here. PBEsol treats the f electrons of Eu as ordinary band electrons, which is wrong where they are nearly localised.", "These numbers are for spins that are held in order, which can itself make directions differ. If the real crystal orders only below 300 K, or not at all, then at 300 K its current isn't polarised, and any disordered moments may scatter more than the phonons do.", "It's in PBEsol since we don't run r²SCAN's linear response on magnets.", "The remaining notes are on the crystal's structure and ground state.", "r²SCAN puts Eu's filled 4f levels too high, which narrows the gap of a compound of divalent Eu or closes it, and its volume can be 5% too small.", "r²SCAN can choose the wrong magnetic order in a metal."], "caution": "Some of these results are doubtful; see the notes after them.", "structure": {"cell": {"a": 7.571, "b": 4.487, "c": 8.391}, "sites": [["Eu", "4c", 0.017, 0.25, 0.1834], ["Mg", "4c", 0.1459, 0.25, 0.5646], ["Si", "4c", 0.2761, 0.25, 0.8887]], "relaxed_in": "r²SCAN", "starting_structure": "a calculated one from the Materials Project"}, "values": {"resistivity_300K_microohm_cm": null}, "measured": ["The measured Néel temperature is 14.3 K, by magnetic susceptibility, on a polycrystal (Niehaus et al., Journal of Materials Chemistry C, 2015)."], "ground_state": {"method": "r²SCAN", "program": "dft", "energy_above_hull_meV_per_atom": 0, "magnetic_order": "ferromagnetic"}, "notes_on_the_results": {"notes": ["No value is given. It is a semimetal or a poor metal, with a plasma energy of 1.29 eV and 0.58 states per eV per atom in PBEsol for both spins together, whose few or slow carriers depend too much on the functional and the mesh.", "The run's numbers follow all the same. They may be far off.", "The DFT code relaxed the crystal again in PBEsol, starting from the ground state's magnetic order, where its volume is 4.2% smaller. The moments within its atoms' spheres are 2% below the ground state's, and its net moment is 7.00 μB per formula unit, against the ground state's 7.00. Linear response gave its harmonic phonons and their coupling to each spin's electrons, on a mesh that stands for a supercell 11 Å wide.", "With the spins held as they came out, the Boltzmann equation gives a perfect crystal 79.1 μΩ cm from phonons at 300 K, as the inverse of its mean conductivity. It is 122 along a, 46.1 along b and 125 along c. The mean free path, weighted by the current, is 47.0 nm.", "Carriers, in PBEsol: those of the majority spin have a plasma energy of 1.26 eV and 0.57 states per eV per atom, with λ = 0.17 and λ_tr = 0.21. Those of the minority have a plasma energy of 0.30 eV and 0.007 states per eV per atom, with λ = 0.018 and λ_tr = 0.018. λ_tr counts each collision by how much it turns the current.", "By Ziman's formula, each spin's conductivity goes as its plasma energy squared over λ_tr. If only phonons scatter, and no collision flips a spin, the current's spin polarisation is then +21% in the mean over directions, and runs from −3% to +59% with the direction. It isn't settled on the Fermi surface's mesh, so it isn't among the values.", "One spin has only small pockets, whose carriers have few states of that spin to scatter to. By Ziman's formula they carry 39% of the current and give 94% of the mean free path, and the other spin's own path is 3.22 nm. Such pockets depend much on the functional, and collisions that flip a spin would shorten their carriers' paths most. The resistivity rests on them too, and may be far too low. So the mean free path isn't among the values.", "By Drude's formula, the resistivity is scaled from the plasma energies on the Fermi surface's mesh to the converged ones. On half as many points along each axis of that mesh, it differs by up to 24%. For a spin that carries much of the current, the density of states on the mesh for the Fermi surface is 5% below the converged one, so λ is probably about as much too low. The phonons' own mesh wasn't refined. At q = (0, 0, 0.5), q = (0, 0.5, 0.5), q = (0.5, 0, 0), q = (0.5, 0, 0.5), q = (0.5, 0.5, 0) and q = (0.5, 0.5, 0.5) in the reciprocal axes of the cell that is given, where a distortion would double the primitive cell, the phonons are merely interpolated, so an instability there could be missed."], "on_the_method": {"known_error": "It leaves out magnons and disorder of the spins, and in our tests it gave 0.24 to 0.79 times the measured resistivities of seven magnets that are ordered at 300 K, and Fe's current a polarisation of 21%, against 77% measured in a film (arXiv:2412.20531), but no crystal in those tests has f electrons among its bands. Those runs had passed the checks that this one failed."}}, "run_times": {"this_property": ["PBEsol single point (12 atoms, 45 k-points, spin-polarised): 13 s on 4 vCPUs (Intel Xeon).", "PBEsol single point (12 atoms, 320 k-points, spin-polarised): 16 s on 16 vCPUs (Intel Xeon).", "PBEsol relaxation (12 atoms, 144 k-points, spin-polarised, 6 steps): 29 s on 16 vCPUs (Intel Xeon).", "PBEsol DFPT electron–phonon coupling with its ground state and Boltzmann resistivity (12 atoms, 108 k-points, 4-point q-mesh, 2,048-point fine k- and q-mesh, spin-polarised): 29 min on 60 vCPUs (Intel Xeon).", "Together these used 29 vCPU-hours."]}}